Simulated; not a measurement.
{"material": "amorphous SiO₂/largely crystalline HfO₂ with an oxide layer of 50% Ba and 50% Li", "family": "dipole layers between amorphous silica and largely crystalline hafnia", "design": {"dopant": "Li", "codopant": "Ba", "share": 50}, "added_cations_1e14_per_cm2": {"Ba": 3.63, "Li": 3.63}, "method": "Learned potentials made this structure. NEP89 quenched the two films, and PET-MAD relaxed them, and then, with every mass set to 25 u, melted the middle of the stack at 5000 K, held it at 3200 K for 4.5 ps, cooled it to 1400 K in 9 ps and then to 100 K, and relaxed it. r²SCAN at 500 eV (PAW, Γ point, dipole correction) then relaxed it for up to 12 steps, towards 0.12 eV/Å. Atoms tagged 0 stayed where the potentials put them, and those tagged 2 moved as one body. The undoped stacks' and crystalline oxides' values were calculated beforehand in the DFT code, with the same PAW files. A threshold shift is the vacuum step of a blank, which is the same stack with a layer of HfO₂, less this stack's.", "check_against_measurements": "This method missed its check: for six elements, differences between mean shifts were 0.32 V off, where 0.25 was allowed and predicting no change gives 0.44. That supports a large change's direction, and not its size. The other quantities are unchecked. No measured shift was compared for Ba. No measured shift was compared for Li.", "limits": "There is no silicon channel, gate metal or fixed charge, and the layer was put at the interface by hand. The potentials have no explicit long-range electrostatics. PET-MAD's energies favour large dipoles more than r²SCAN's do, so it probably exaggerates differences between layers. The slab's free faces can set its gap. The melt's height is fixed by an assumed volume for each oxide, which the added thickness mostly repeats.", "note": "This is one small glass. Its step scatters from glass to glass by 0.6 to 1.2 V, depending on the layer, so only the mean of many is a prediction. A state's shares are as the DFT code divides it among the atoms, and another division would give other shares.", "zero_of_the_shifts": "The blank only adds HfO₂ to HfO₂, which should shift nothing, yet its vacuum step lies 0.26 ± 0.05 V from that of the stack with no layer, for an unknown cause. So the zero of these shifts is unsure by about that much, and those from the blank were mostly more negative than the measured ones.", "threshold_shift_of_all_cells_V": {"mean": -1.158, "standard_error": 0.077, "cells": 126, "mean_from_the_stack_with_no_layer": -0.893}, "r2SCAN": {"vacuum_step_hafnia_less_silica_eV": 0.809, "slab_gap_eV": 3.474, "highest_filled_state_shares": {"O": 0.94, "Si": 0.0, "Hf": 0.05, "Ba": 0.01, "Li": 0.0}, "lowest_empty_state_shares": {"O": 0.68, "Si": 0.29, "Hf": 0.0, "Ba": 0.01, "Li": 0.02}, "threshold_shift_V": -1.815, "largest_force_left_eV_per_angstrom": 0.106, "dopants": {"Ba": {"effective_coordination_number": 5.91, "oxygen_bond_angstrom": 2.699, "share_of_its_oxygens_on_Si": 0.64, "share_of_its_oxygens_on_Hf": 0.5}, "Li": {"effective_coordination_number": 2.88, "oxygen_bond_angstrom": 1.919, "share_of_its_oxygens_on_Si": 0.77, "share_of_its_oxygens_on_Hf": 0.31}}, "Si_O_Si_bridges": 42, "oxygens_on_one_Si": 12, "O_O_bonds": 0}, "structure_from_the_learned_potentials": {"cell_angstrom": [10.5, 10.5, 28.0], "elements": "O Si O Si O O O O O O Si O Si O O O O Si O Si O O O Si O O Si O O O O Si Si Si O O Si O Si O O O O O O O Si Si Si O Si O Si Si O Si O O O O Si O Si Si O O O O O O Si O O Hf O O Hf Hf Hf Hf O Hf O O Hf O Hf Hf Hf Hf O Hf O O O Hf O O Hf Hf O O O O O O O O O O O Hf Hf O O O O O Hf O Hf Hf O Hf Hf O O O Hf O O O O O O O Hf O O O O O O O O Ba O O O Li O Li Li Ba Ba O Ba Li", "tags": "01110011101001001010010001100110000011100011000111010000011110111111101121121222211212222111122112211222212212121121222121121112222112111112121111111111111111", "positions_angstrom": [[3.092, 1.121, 7.4], [8.963, 9.215, 12.902], [5.356, 5.595, 9.541], [4.959, 9.389, 12.428], [2.183, 6.984, 5.609], [3.866, 6.94, 7.65], [1.716, 2.408, 9.154], [8.185, 8.752, 11.567], [9.791, 2.793, 10.16], [9.058, 6.115, 8.318], [3.026, 0.308, 10.78], [5.565, 9.463, 7.242], [1.804, 0.98, 8.366], [10.388, 6.817, 10.483], [3.583, 2.873, 5.586], [0.832, 9.074, 6.248], [6.789, 9.002, 9.376], [8.568, 6.41, 6.808], [1.975, 10.343, 9.505], [7.041, 9.083, 7.804], [3.903, 4.361, 7.883], [0.003, 8.758, 12.461], [1.005, 6.893, 7.921], [4.42, 4.039, 6.369], [9.868, 6.897, 5.919], [5.309, 1.357, 19.196], [7.34, 1.07, 11.968], [9.535, 0.22, 5.24], [8.294, 2.97, 7.869], [0.539, 4.677, 8.898], [3.567, 9.492, 11.585], [8.001, 0.454, 5.772], [0.483, 0.132, 5.974], [3.167, 1.306, 5.795], [6.786, 10.088, 5.034], [8.024, 4.979, 6.185], [2.422, 5.368, 11.51], [6.753, 4.399, 15.348], [6.673, 5.372, 10.511], [7.524, 7.674, 7.05], [7.779, 2.079, 5.594], [0.487, 0.898, 7.421], [7.501, 6.712, 10.275], [9.93, 6.329, 13.216], [7.997, 10.326, 7.302], [5.934, 3.531, 6.576], [3.774, 6.914, 6.005], [8.282, 2.763, 9.531], [0.75, 3.456, 9.891], [2.475, 1.399, 11.807], [7.532, 3.424, 6.518], [3.597, 4.865, 12.438], [3.947, 5.738, 8.756], [5.308, 9.598, 5.645], [4.627, 8.132, 5.294], [0.841, 7.464, 6.397], [4.285, 0.281, 5.228], [6.792, 2.397, 12.634], [4.264, 0.86, 9.909], [6.097, 10.499, 11.971], [6.984, 8.146, 10.761], [4.343, 5.45, 5.541], [0.014, 6.192, 9.001], [7.807, 3.124, 15.472], [7.4, 4.043, 9.951], [1.779, 6.705, 12.151], [1.35, 4.096, 11.277], [2.862, 5.764, 9.948], [5.656, 8.009, 11.726], [1.712, 0.873, 5.163], [0.221, 7.165, 12.08], [6.335, 5.126, 12.028], [3.788, 3.123, 20.959], [9.744, 6.689, 15.232], [10.336, 5.107, 18.82], [8.988, 8.37, 22.913], [1.394, 8.482, 17.598], [10.285, 3.119, 22.542], [2.374, 8.371, 21.441], [5.037, 3.119, 22.543], [6.509, 10.119, 21.151], [6.638, 1.321, 17.563], [6.931, 1.751, 15.529], [9.037, 6.618, 20.956], [9.077, 9.951, 18.809], [8.988, 1.372, 22.913], [10.285, 6.618, 22.541], [10.286, 10.118, 22.542], [7.622, 1.369, 21.438], [1.427, 4.744, 17.574], [5.086, 8.408, 18.697], [4.109, 3.164, 18.888], [2.858, 3.262, 17.201], [9.037, 10.118, 20.956], [3.739, 8.372, 22.917], [6.487, 4.973, 17.399], [7.835, 10.189, 17.345], [3.739, 4.876, 22.918], [2.373, 4.872, 21.442], [4.035, 6.696, 18.747], [7.644, 1.465, 10.322], [0.929, 4.869, 22.964], [3.739, 1.372, 22.916], [8.988, 4.871, 22.914], [1.26, 6.621, 21.153], [2.372, 6.626, 17.478], [9.039, 3.119, 20.955], [6.182, 8.368, 22.962], [8.288, 6.455, 16.88], [6.51, 3.119, 21.153], [2.738, 9.928, 17.187], [5.036, 10.118, 22.543], [1.706, 1.344, 17.302], [7.861, 8.316, 19.35], [6.181, 1.369, 22.964], [2.601, 8.431, 19.34], [1.259, 3.119, 21.154], [1.26, 10.121, 21.153], [7.623, 4.869, 21.438], [8.216, 1.442, 19.224], [2.372, 1.37, 21.442], [8.952, 6.667, 18.831], [8.532, 8.513, 14.273], [7.622, 8.37, 21.438], [4.132, 10.131, 18.77], [7.799, 4.884, 19.201], [5.524, 3.157, 17.369], [3.788, 10.12, 20.958], [5.036, 6.618, 22.542], [6.509, 6.619, 21.151], [3.788, 6.622, 20.958], [0.278, 10.466, 17.84], [8.159, 3.234, 17.133], [0.93, 8.37, 22.966], [0.358, 2.803, 17.827], [5.205, 6.37, 16.98], [9.231, 3.306, 18.843], [8.971, 3.28, 14.425], [10.294, 8.142, 18.751], [0.93, 1.368, 22.966], [2.615, 4.765, 19.333], [6.181, 4.868, 22.964], [5.152, 4.957, 19.068], [0.438, 8.036, 15.887], [2.699, 1.385, 19.159], [4.505, 2.698, 14.997], [4.715, 9.339, 13.995], [0.383, 5.244, 15.944], [8.685, 0.374, 12.73], [7.484, 4.078, 13.132], [2.127, 1.342, 15.373], [4.972, 6.166, 12.614], [4.463, 10.447, 8.45], [6.352, 8.556, 15.994], [0.518, 2.079, 13.455], [5.103, 0.211, 16.943], [4.739, 2.953, 11.037], [3.424, 10.162, 15.347]]}, "structure_after_r2SCAN": {"cell_angstrom": [10.5, 10.5, 28.0], "elements": "O Si O Si O O O O O O Si O Si O O O O Si O Si O O O Si O O Si O O O O Si Si Si O O Si O Si O O O O O O O Si Si Si O Si O Si Si O Si O O O O Si O Si Si O O O O O O Si O O Hf O O Hf Hf Hf Hf O Hf O O Hf O Hf Hf Hf Hf O Hf O O O Hf O O Hf Hf O O O O O O O O O O O Hf Hf O O O O O Hf O Hf Hf O Hf Hf O O O Hf O O O O O O O Hf O O O O O O O O Ba O O O Li O Li Li Ba Ba O Ba Li", "tags": "01110011101001001010010001100110000011100011000111010000011110111111101121121222211212222111122112211222212212121121222121121112222112111112121111111111111111", "positions_angstrom": [[3.092, 1.121, 7.4], [9.121, 9.38, 12.72], [5.413, 5.664, 9.432], [5.052, 9.434, 12.345], [2.183, 6.984, 5.609], [3.866, 6.94, 7.65], [1.706, 2.409, 9.147], [8.317, 8.828, 11.437], [9.799, 2.822, 10.163], [9.058, 6.115, 8.318], [3.127, 0.298, 10.7], [5.565, 9.463, 7.242], [1.804, 0.98, 8.366], [10.456, 6.93, 10.391], [3.583, 2.873, 5.586], [0.832, 9.074, 6.248], [6.789, 8.994, 9.363], [8.568, 6.41, 6.808], [2.028, 10.328, 9.47], [7.041, 9.083, 7.804], [3.903, 4.361, 7.883], [0.161, 8.936, 12.254], [1.005, 6.893, 7.921], [4.42, 4.039, 6.369], [9.868, 6.897, 5.919], [5.65, 1.68, 18.864], [7.376, 1.153, 11.848], [9.535, 0.22, 5.24], [8.294, 2.97, 7.869], [0.549, 4.686, 8.894], [3.682, 9.469, 11.457], [8.001, 0.454, 5.772], [0.483, 0.132, 5.974], [3.167, 1.306, 5.795], [6.786, 10.088, 5.034], [8.024, 4.979, 6.185], [2.446, 5.375, 11.538], [7.075, 4.704, 14.989], [6.68, 5.423, 10.454], [7.524, 7.674, 7.05], [7.779, 2.079, 5.594], [0.487, 0.898, 7.421], [7.574, 6.727, 10.28], [9.928, 6.519, 13.012], [7.997, 10.326, 7.302], [5.934, 3.531, 6.576], [3.774, 6.914, 6.005], [8.3, 2.803, 9.514], [0.759, 3.472, 9.894], [2.6, 1.408, 11.706], [7.532, 3.424, 6.518], [3.606, 4.86, 12.473], [3.947, 5.738, 8.756], [5.308, 9.598, 5.645], [4.627, 8.132, 5.294], [0.841, 7.464, 6.397], [4.285, 0.281, 5.228], [6.808, 2.497, 12.457], [4.339, 0.871, 9.807], [6.173, 10.546, 11.88], [7.076, 8.17, 10.748], [4.343, 5.45, 5.541], [0.018, 6.197, 8.981], [8.108, 3.421, 15.137], [7.44, 4.099, 9.924], [1.844, 6.765, 12.085], [1.369, 4.111, 11.273], [2.906, 5.716, 9.965], [5.778, 8.04, 11.734], [1.712, 0.873, 5.163], [0.317, 7.317, 11.951], [6.27, 5.17, 11.946], [4.156, 3.463, 20.591], [9.97, 6.966, 15.014], [10.684, 5.444, 18.454], [9.356, 8.71, 22.546], [1.726, 8.795, 17.222], [10.653, 3.458, 22.174], [2.742, 8.711, 21.073], [5.405, 3.459, 22.175], [6.876, 10.459, 20.783], [6.968, 1.63, 17.237], [7.237, 2.055, 15.221], [9.405, 6.958, 20.588], [9.423, 10.286, 18.442], [9.356, 1.712, 22.545], [10.653, 6.958, 22.173], [10.654, 10.458, 22.174], [7.99, 1.709, 21.07], [1.765, 5.065, 17.218], [5.418, 8.714, 18.315], [4.462, 3.493, 18.535], [3.203, 3.584, 16.85], [9.405, 10.458, 20.588], [4.107, 8.712, 22.549], [6.825, 5.29, 17.069], [8.182, 10.518, 16.984], [4.106, 5.216, 22.55], [2.74, 5.212, 21.074], [4.351, 6.998, 18.381], [7.644, 1.483, 10.199], [1.297, 5.209, 22.596], [4.106, 1.712, 22.548], [9.356, 5.21, 22.546], [1.628, 6.961, 20.785], [2.696, 6.943, 17.091], [9.407, 3.459, 20.587], [6.55, 8.708, 22.594], [8.565, 6.752, 16.58], [6.878, 3.458, 20.785], [3.062, 10.254, 16.862], [5.404, 10.458, 22.175], [2.043, 1.662, 16.983], [8.21, 8.654, 18.978], [6.549, 1.709, 22.596], [2.946, 8.745, 18.968], [1.627, 3.459, 20.786], [1.628, 10.461, 20.786], [7.991, 5.209, 21.07], [8.56, 1.781, 18.855], [2.74, 1.71, 21.074], [9.31, 7.003, 18.509], [8.748, 8.743, 14.123], [7.99, 8.71, 21.071], [4.466, 10.442, 18.426], [8.151, 5.213, 18.85], [5.878, 3.475, 17.039], [4.156, 10.46, 20.59], [5.404, 6.958, 22.174], [6.877, 6.958, 20.783], [4.156, 6.962, 20.59], [0.6, 10.79, 17.438], [8.522, 3.589, 16.761], [1.298, 8.709, 22.598], [0.702, 3.124, 17.493], [5.491, 6.629, 16.61], [9.576, 3.646, 18.484], [9.206, 3.495, 14.009], [10.641, 8.474, 18.388], [1.298, 1.708, 22.598], [2.98, 5.118, 18.959], [6.549, 5.208, 22.596], [5.514, 5.287, 18.73], [0.716, 8.324, 15.55], [3.043, 1.715, 18.813], [4.779, 3.061, 14.688], [4.799, 9.431, 13.894], [0.67, 5.532, 15.617], [8.772, 0.51, 12.533], [7.639, 4.22, 12.883], [2.47, 1.635, 15.056], [4.996, 6.223, 12.677], [4.427, 10.381, 8.403], [6.612, 8.838, 15.783], [0.661, 2.03, 13.328], [5.424, 0.534, 16.617], [4.736, 3.0, 10.91], [3.714, 10.488, 15.088]]}, "run_times": ["melt and quench of 2 cells with the learned potential PET-MAD, 64 runs (158 atoms): 1,966 to 4,964 s each on 4 vCPUs (AMD EPYC, Intel Xeon).", "r²SCAN relaxation, 126 runs (158 atoms): 101 to 1,729 s each on 16 vCPUs (AMD EPYC, Intel Xeon).", "HSE06 single point, 4 runs (158 atoms): 410 to 620 s each on 16 vCPUs (AMD EPYC)."]}